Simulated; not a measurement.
{"formula": "NiNb2O6", "space_group": "P4_2/mnm", "property": "electric field gradients and quadrupole couplings", "method": {"name": "r²SCAN+U (U = 2.4 eV on Ni)", "program": "our DFT code", "known_error": "In our tests on 74 crystals, none a known magnet or with a U, 83 quadrupole couplings lay typically 10% from the measured ones, but small ones can be far off, and in four salts with nearly degenerate d orbitals Fe's Mössbauer splittings were mostly 1.6 to 3 times too large."}, "notes": ["The gradients are for atoms at rest. Vzz is the tensor's principal value of largest size. A coupling is the size of eQVzz/h, for the isotope's tabulated quadrupole moment Q (Stone, IAEA, INDC(NDS)-0833, 2021). A site's number counts its element's sites in the structure's order.", "The gradient at Ni is less sure than the known error says. In our repeats of gradients over 0.3 × 10²¹ V/m² that passed our other checks, our DFT code's and VASP's sizes differed by over a quarter at 17 of 48 sites of Ni and 12 of 44 of Ir, against 4% of all others.", "The gradients are those of the magnetic state, whose order, uneven filling of the orbitals or slight distortion can give a site a gradient or an asymmetry that the structure's symmetry forbids. Where it makes a site's atoms differ, the largest is given. An NQR line leaves out the hyperfine field of that order, which would split it.", "The remaining notes are on the crystal's structure and ground state.", "In our tests on oxides of divalent Mn or Ni, the gap in r²SCAN with a U was mostly too narrow, by up to 1.8 eV.", "r²SCAN+U can choose the wrong magnetic order, or give one to a crystal that really has none."], "caution": "Some of these results are doubtful; see the notes after them.", "values": {"sites": {"Ni": {"Vzz_1e21_V_per_m2": -0.7, "asymmetry": 0.96, "isotope": "61Ni", "quadrupole_coupling_size_MHz": 2.74, "highest_NQR_line_MHz": 1.57}, "Nb": {"Vzz_1e21_V_per_m2": 2.94, "asymmetry": 0.89, "Vzz_axis": "at right angles to c", "isotope": "93Nb", "quadrupole_coupling_size_MHz": 22.7, "highest_NQR_line_MHz": 3.53}, "O1": {"Vzz_1e21_V_per_m2": 3.42, "asymmetry": 0.18, "isotope": "17O", "quadrupole_coupling_size_MHz": 2.11, "highest_NQR_line_MHz": 0.63}, "O2": {"Vzz_1e21_V_per_m2": 3.08, "asymmetry": 0.79, "isotope": "17O", "quadrupole_coupling_size_MHz": 1.91, "highest_NQR_line_MHz": 0.521}}}, "structure": {"cell": {"a": 4.733, "c": 9.098}, "sites": [["Ni", "2a", 0, 0, 0], ["Nb", "4e", 0, 0, 0.3315], ["O", "4f", 0.3097, 0.3097, 0], ["O", "8j", 0.2976, 0.2976, 0.3262]], "relaxed_in": "r²SCAN+U (U = 2.4 eV on Ni)", "starting_structure": "a calculated one from the Materials Project"}, "ground_state": {"method": "r²SCAN+U", "program": "our DFT code", "energy_above_hull_meV_per_atom": 30, "magnetic_order": "antiferromagnetic"}, "notes_on_the_results": {"notes": ["By Löwdin's projections, Nb's d orbitals hold 2.97 electrons, and dxy + dx²−y² − (dxz + dyz)/2 − dz² is +0.05, with z along the axis of Vzz. These counts move charge from anions to cations, so they compare only between sites with like neighbours, and to about 0.03 electron. A positive imbalance makes Vzz more positive, but uneven p orbitals, which aren't counted, often outweigh it.", "Where the asymmetry is near 1, Vzz's sign and axis say little.", "The remaining notes are on the crystal's structure and ground state.", "The crystal lies 30 meV per atom above another structure of this formula, a measured one (COD 2002316) in space group Pbcn."]}, "run_times": {"this_property": ["Our DFT code, r²SCAN+U single point with electric field gradients (36 atoms, 96 k-points, spin-polarised): 98 s on 16 vCPUs (AMD EPYC).", "Our DFT code, r²SCAN+U single point (36 atoms, 96 k-points, spin-polarised): 89 s on 16 vCPUs (AMD EPYC).", "Together these used 50 vCPU-minutes."]}}